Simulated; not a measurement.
{"formula": "Cu3NbS4", "space_group": "P-43m", "property": "relaxed structure and ground state", "method": {"name": "optB88-vdW", "program": "VASP 6.6.1", "in_general": "The crystal is relaxed with density functional theory in VASP, a plane-wave PAW code, using optB88-vdW, a nonlocal van der Waals functional, with spin. DFT starts from a learned potential's guess (PET-MAD or PET-OMat) where that lies near the starting structure, and from the starting structure too where the guess goes far. A few collinear magnetic orders are tried wherever a moment survives, and the relaxation keeps the starting symmetry unless such an order lowers it. All this is at 0 K, for perfectly ordered crystals, without zero-point energy, spin–orbit coupling or a Hubbard U. VASP gives the energies, forces and stresses, and our own optimiser moves the atoms and the cell, with the stress corrected for the finite cutoff."}, "values": {"volume_Å3_per_atom": 20.79, "density_g_per_cm3": 4.11, "formation_energy_eV_per_atom": -0.65, "band_gap_eV": 1.64, "least_direct_gap_eV": 2.06, "magnetic_order": "none"}, "structure": {"cell": {"a": 5.5}, "sites": [["Cu", "3c", 0, 0.5, 0.5], ["Nb", "1b", 0.5, 0.5, 0.5], ["S", "4e", 0.2551, 0.2551, 0.2551]], "relaxed_in": "optB88-vdW", "starting_structure": "a measured one from the Crystallography Open Database", "before_relaxation": {"space_group": "P-43m", "cell": {"a": 5.5}, "sites": [["Cu", "3c", 0, 0.5, 0.5], ["Nb", "1b", 0.5, 0.5, 0.5], ["S", "4e", 0.2574, 0.2574, 0.2574]]}}, "measured": ["Measured at 294 K: a = 5.500 Å (Kars et al., Acta Crystallographica E, 2005; COD 2206580). The relaxed volume is the same. In the measured cell, the relaxed fractional coordinates put every atom within 0.03 Å of its measured place."], "notes_on_the_results": {"notes": ["Relaxed Cu₃NbS₄: space group P-43m, 8 atoms in the primitive cell, 20.79 Å³ per atom, 4.11 g/cm³", "Neighbours: Cu has 4 S at 2.37 Å and 2 Nb at 2.75 Å [CuS₄ tetrahedron]. Nb has 4 S at 2.33 Å and 6 Cu at 2.75 Å [NbS₄ tetrahedron]. S has 1 Nb at 2.33 Å and 3 Cu at 2.37 Å. The shortest Cu–Cu distance is 3.89 Å.", "Formation energy: −0.650 eV per atom, from fcc Cu (space group Fm-3m), bcc Nb (space group Im-3m) and orthorhombic S₈ (space group Fddd).", "Magnetism: no moments survive from a start with parallel spins.", "Band gap (optB88-vdW): 1.64 eV, indirect, from R to X. The least direct gap is 2.06 eV, at a point near k = (0.5, 0.5, 0.3). Here k is in the reciprocal axes of the conventional cell."]}, "run_times": {"this_calculation": ["VASP, optB88-vdW single point, 2 runs (8 atoms): 28 s (128 k-points) and 31 s (32 k-points, spin-polarised, light settings) on 16 vCPUs (AMD EPYC).", "The learned potential PET-OMat, finite-difference Hessian to precondition DFT's relaxation (8 atoms): 9 s on 4 vCPUs (AMD EPYC).", "VASP, optB88-vdW relaxation (8 atoms, 32 k-points, 3 steps): 53 s on 16 vCPUs (Intel Xeon).", "VASP, optB88-vdW single point with band energies (8 atoms, 54 k-points, bands at 71 k-points): 60 s on 16 vCPUs (AMD EPYC).", "Together these used 46 vCPU-minutes."]}}